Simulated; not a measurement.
{"formula": "Sr4N2S", "space_group": "Cmcm", "property": "electronic permittivity and Born charges", "method": {"name": "HSE06 perturbation theory, with the ions held, on the structure from r²SCAN", "program": "dft", "known_error": "In our tests of HSE06 on 19 crystals without moments, the electronic permittivity was typically 2% from the measured one, and at worst 35% too low."}, "notes": ["The indices and the reflectance, at normal incidence, hold well below the gap and above the vibrations, and the polarisability is by Clausius and Mossotti's relation. A single permittivity is a mean over directions, and the single index and the reflectance follow from the mean electronic permittivity. The principal indices are listed lowest first, and the birefringence is their spread.", "Tensors have x along a and y in the plane of a and b, and a Born tensor is that of the atom at its site's listed position, with a row for each direction of the field. An element's sites are numbered in the structure's order.", "The structure's stability wasn't tested in HSE06."], "caution": "Some of these results are doubtful; see the notes after them.", "structure": {"cell": {"a": 3.93, "b": 12.969, "c": 12.75}, "sites": [["Sr", "4a", 0, 0, 0], ["Sr", "4c", 0, 0.4435, 0.25], ["Sr", "8f", 0, 0.2666, 0.6059], ["N", "8f", 0, 0.3625, 0.0683], ["S", "4c", 0, 0.1082, 0.25]], "relaxed_in": "r²SCAN", "starting_structure": "a calculated one from the Alexandria database"}, "values": {"electronic_permittivity": 5.4, "refractive_index": 2.32, "principal_refractive_indices": [2.285, 2.32, 2.363], "birefringence": 0.078, "reflectance_below_the_gap": 0.159, "electronic_polarisability_Å3_per_formula_unit": 23.1, "electronic_permittivity_tensor": [[5.38, 0, 0], [0, 5.22, 0], [0, 0, 5.58]], "born_charges_e": [{"site": "Sr1", "mean": 2.4, "tensor": [[2.46, 0, 0], [0, 2.61, -0.18], [0, -0.12, 2.12]]}, {"site": "Sr2", "mean": 2.2, "tensor": [[2.12, 0, 0], [0, 2.16, 0], [0, 0, 2.31]]}, {"site": "Sr3", "mean": 2.09, "tensor": [[2.29, 0, 0], [0, 1.97, 0.13], [0, 0.05, 2.01]]}, {"site": "N", "mean": -3.2, "tensor": [[-3.4, 0, 0], [0, -3.12, -0.11], [0, -0.32, -3.08]]}, {"site": "S", "mean": -2.37, "tensor": [[-2.37, 0, 0], [0, -2.46, 0], [0, 0, -2.28]]}]}, "ground_state": {"method": "r²SCAN", "program": "dft", "energy_above_hull_meV_per_atom": 28, "magnetic_order": "none"}, "notes_on_the_results": {"notes": ["Where the gap without exact exchange is narrow or closed, as it is here, HSE06's electronic permittivity can be far off.", "The remaining notes are on the crystal's structure and ground state.", "At its size, the gap in r²SCAN is typically 20 to 40% too narrow, by our tests, and can be under half the real one."]}, "run_times": {"this_property": ["HSE06 single point (14 atoms, 24 k-points): 13 s on 16 vCPUs (AMD EPYC).", "HSE06 DFPT permittivity and Born charges with their ground state (14 atoms, 24 k-points, 96-point k-mesh for the field's response in a reduced basis, 384-point k-mesh for the sum of the electric susceptibility, 6-point k-mesh for the exact exchange in that response): 56 min on 32 vCPUs (AMD EPYC).", "Together these used 30 vCPU-hours."]}}